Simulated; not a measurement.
{"series": "Responses to fields and strains: Wurtzites with 20 Mg on cation sites, in a cell of 48 formula units, stress-free", "what_changes": "the host", "about": "These values are gathered from the members' own records, and the series may have further members that aren't given here. A pair of members is compared in the methods that have both. The methods disagree on it if two put it in opposite orders, each by more than any stated margin, and it's otherwise too close to tell if one is within that margin. Signs are counted likewise. A percentage is null where the mean size is within the margin. Agreement between methods doesn't show that they're right.", "quantities": [{"quantity": "the wurtzite phase's static permittivity along c", "methods_and_checks": [{"for": ["ZnO"], "about": "DFT, for one domain at 0 K, from structures that the learned potential PET-MAD proposed. Each functional has its own relaxations. Against measurements, the static permittivity of stress-free cells in r²SCAN+rVV10 had errors of +12 to +18% (2 values) in ZnO and its alloys."}, {"for": ["BeO", "ZnS"], "about": "DFT, for one domain at 0 K, from structures that the learned potential PET-MAD proposed. Each functional has its own relaxations. This quantity wasn't checked against measurements in BeO or ZnS."}], "members": [{"member": "ZnO", "r²SCAN+rVV10": 7.97, "r²SCAN": 8.05, "PBEsol": 8.7, "LDA": 8.21, "HSE06": 7.85}, {"member": "BeO", "r²SCAN+rVV10": 9.42, "r²SCAN": 9.78, "PBEsol": 9.8, "LDA": 9.32, "HSE06": 9.56}, {"member": "ZnS", "r²SCAN+rVV10": 7.82, "r²SCAN": 7.9, "PBEsol": 8.37, "LDA": 8.2, "HSE06": 7.85}], "agreement": {"margin": 0.05, "all methods": {"on_each_member's_sign": {"agree": 3, "disagree": 0}, "on_each_pair's_order": {"agree": 2, "disagree": 0, "too_close_to_tell": 1}}, "r²SCAN against r²SCAN+rVV10": {"on_each_member's_sign": {"agree": 3, "disagree": 0}, "on_each_pair's_order": {"agree": 3, "disagree": 0}, "mean_difference": 0.173, "mean_absolute_difference_as_percent_of_the_mean_size": 2.1, "mean_absolute_difference_in_changes_between_members_as_percent_of_their_mean_size": 17.5}, "PBEsol against r²SCAN+rVV10": {"on_each_member's_sign": {"agree": 3, "disagree": 0}, "on_each_pair's_order": {"agree": 3, "disagree": 0}, "mean_difference": 0.553, "mean_absolute_difference_as_percent_of_the_mean_size": 6.6, "mean_absolute_difference_in_changes_between_members_as_percent_of_their_mean_size": 21.9}, "LDA against r²SCAN+rVV10": {"on_each_member's_sign": {"agree": 3, "disagree": 0}, "on_each_pair's_order": {"agree": 2, "disagree": 0, "too_close_to_tell": 1}, "mean_difference": 0.173, "mean_absolute_difference_as_percent_of_the_mean_size": 2.9, "mean_absolute_difference_in_changes_between_members_as_percent_of_their_mean_size": 30.0}, "HSE06 against r²SCAN+rVV10": {"on_each_member's_sign": {"agree": 3, "disagree": 0}, "on_each_pair's_order": {"agree": 2, "disagree": 0, "too_close_to_tell": 1}, "mean_difference": 0.0167, "mean_absolute_difference_as_percent_of_the_mean_size": 1.2, "mean_absolute_difference_in_changes_between_members_as_percent_of_their_mean_size": 16.3}}}, {"quantity": "the wurtzite phase's e33, in C/m²", "methods_and_checks": [{"for": ["ZnO"], "about": "DFT, for one domain at 0 K, from structures that the learned potential PET-MAD proposed. Each functional has its own relaxations. Against measurements, the constants e of stress-free cells in r²SCAN+rVV10 had errors of +9 to +43% (3 values) in ZnO and its alloys."}, {"for": ["BeO", "ZnS"], "about": "DFT, for one domain at 0 K, from structures that the learned potential PET-MAD proposed. Each functional has its own relaxations. This quantity wasn't checked against measurements in BeO or ZnS."}], "members": [{"member": "ZnO", "r²SCAN+rVV10": 1.5, "r²SCAN": 1.43, "PBEsol": 1.43, "LDA": 1.5, "HSE06": 1.36}, {"member": "BeO", "r²SCAN+rVV10": 2.01, "r²SCAN": 2.03, "PBEsol": 1.97, "LDA": 2.08, "HSE06": 2.04}, {"member": "ZnS", "r²SCAN+rVV10": 0.41, "r²SCAN": 0.37, "PBEsol": 0.4, "LDA": 0.42, "HSE06": 0.36}], "agreement": {"margin": 0.015, "all methods": {"on_each_member's_sign": {"agree": 3, "disagree": 0}, "on_each_pair's_order": {"agree": 3, "disagree": 0}}, "r²SCAN against r²SCAN+rVV10": {"on_each_member's_sign": {"agree": 3, "disagree": 0}, "on_each_pair's_order": {"agree": 3, "disagree": 0}, "mean_difference": -0.03, "mean_absolute_difference_as_percent_of_the_mean_size": 3.3, "mean_absolute_difference_in_changes_between_members_as_percent_of_their_mean_size": 5.6}, "PBEsol against r²SCAN+rVV10": {"on_each_member's_sign": {"agree": 3, "disagree": 0}, "on_each_pair's_order": {"agree": 3, "disagree": 0}, "mean_difference": -0.04, "mean_absolute_difference_as_percent_of_the_mean_size": 3.1, "mean_absolute_difference_in_changes_between_members_as_percent_of_their_mean_size": 3.8}, "LDA against r²SCAN+rVV10": {"on_each_member's_sign": {"agree": 3, "disagree": 0}, "on_each_pair's_order": {"agree": 3, "disagree": 0}, "mean_difference": 0.0267, "mean_absolute_difference_as_percent_of_the_mean_size": 2.0, "mean_absolute_difference_in_changes_between_members_as_percent_of_their_mean_size": 4.4}, "HSE06 against r²SCAN+rVV10": {"on_each_member's_sign": {"agree": 3, "disagree": 0}, "on_each_pair's_order": {"agree": 3, "disagree": 0}, "mean_difference": -0.0533, "mean_absolute_difference_as_percent_of_the_mean_size": 5.6, "mean_absolute_difference_in_changes_between_members_as_percent_of_their_mean_size": 10.6}}}, {"quantity": "the wurtzite phase's d33 with its plane clamped, in pm/V", "methods_and_checks": [{"for": ["ZnO"], "about": "DFT, for one domain at 0 K, from structures that the learned potential PET-MAD proposed. Each functional has its own relaxations. Against measurements, the constants d of stress-free cells in r²SCAN+rVV10 had errors of +71 to +122% (2 values) in ZnO and its alloys."}, {"for": ["BeO", "ZnS"], "about": "DFT, for one domain at 0 K, from structures that the learned potential PET-MAD proposed. Each functional has its own relaxations. This quantity wasn't checked against measurements in BeO or ZnS."}], "members": [{"member": "ZnO", "r²SCAN+rVV10": 7.9, "r²SCAN": 7.53, "PBEsol": 7.85, "LDA": 7.62, "HSE06": 7.13}, {"member": "BeO", "note": "Its own record lists a doubt. The wurtzite phase's softest strain has a modulus of 68 GPa in r²SCAN+rVV10, 18 GPa in r²SCAN, 64 GPa in PBEsol, 69 GPa in LDA and 59 GPa in HSE06, so the constants d that involve it are uncertain.", "r²SCAN+rVV10": 9.13, "r²SCAN": 9.37, "PBEsol": 9.36, "LDA": 9.37, "HSE06": 9.58}, {"member": "ZnS", "r²SCAN+rVV10": 3.31, "r²SCAN": 3.04, "PBEsol": 3.44, "LDA": 3.38, "HSE06": 3.09}], "agreement": {"margin": 0.05, "all methods": {"on_each_member's_sign": {"agree": 3, "disagree": 0}, "on_each_pair's_order": {"agree": 3, "disagree": 0}}, "r²SCAN against r²SCAN+rVV10": {"on_each_member's_sign": {"agree": 3, "disagree": 0}, "on_each_pair's_order": {"agree": 3, "disagree": 0}, "mean_difference": -0.133, "mean_absolute_difference_as_percent_of_the_mean_size": 4.3, "mean_absolute_difference_in_changes_between_members_as_percent_of_their_mean_size": 10.5}, "PBEsol against r²SCAN+rVV10": {"on_each_member's_sign": {"agree": 3, "disagree": 0}, "on_each_pair's_order": {"agree": 3, "disagree": 0}, "mean_difference": 0.103, "mean_absolute_difference_as_percent_of_the_mean_size": 2.0, "mean_absolute_difference_in_changes_between_members_as_percent_of_their_mean_size": 4.8}, "LDA against r²SCAN+rVV10": {"on_each_member's_sign": {"agree": 3, "disagree": 0}, "on_each_pair's_order": {"agree": 3, "disagree": 0}, "mean_difference": 0.01, "mean_absolute_difference_as_percent_of_the_mean_size": 2.9, "mean_absolute_difference_in_changes_between_members_as_percent_of_their_mean_size": 8.9}, "HSE06 against r²SCAN+rVV10": {"on_each_member's_sign": {"agree": 3, "disagree": 0}, "on_each_pair's_order": {"agree": 3, "disagree": 0}, "mean_difference": -0.18, "mean_absolute_difference_as_percent_of_the_mean_size": 7.1, "mean_absolute_difference_in_changes_between_members_as_percent_of_their_mean_size": 21.0}}}, {"quantity": "the wurtzite phase's thickness coupling kt², in %", "methods_and_checks": [{"for": ["ZnO"], "about": "DFT, for one domain at 0 K, from structures that the learned potential PET-MAD proposed. Each functional has its own relaxations. This quantity wasn't checked against measurements in ZnO."}, {"for": ["BeO", "ZnS"], "about": "DFT, for one domain at 0 K, from structures that the learned potential PET-MAD proposed. Each functional has its own relaxations. This quantity wasn't checked against measurements in BeO or ZnS."}], "members": [{"member": "ZnO", "r²SCAN+rVV10": 14.3, "r²SCAN": 13.2, "PBEsol": 12.7, "LDA": 13.6, "HSE06": 12.3}, {"member": "BeO", "r²SCAN+rVV10": 18.0, "r²SCAN": 18.0, "PBEsol": 17.5, "LDA": 19.1, "HSE06": 18.7}, {"member": "ZnS", "r²SCAN+rVV10": 1.9, "r²SCAN": 1.6, "PBEsol": 1.8, "LDA": 1.9, "HSE06": 1.6}], "agreement": {"margin": 0.15, "all methods": {"on_each_member's_sign": {"agree": 3, "disagree": 0}, "on_each_pair's_order": {"agree": 3, "disagree": 0}}, "r²SCAN against r²SCAN+rVV10": {"on_each_member's_sign": {"agree": 3, "disagree": 0}, "on_each_pair's_order": {"agree": 3, "disagree": 0}, "mean_difference": -0.467, "mean_absolute_difference_as_percent_of_the_mean_size": 4.1, "mean_absolute_difference_in_changes_between_members_as_percent_of_their_mean_size": 6.8}, "PBEsol against r²SCAN+rVV10": {"on_each_member's_sign": {"agree": 3, "disagree": 0}, "on_each_pair's_order": {"agree": 3, "disagree": 0}, "mean_difference": -0.733, "mean_absolute_difference_as_percent_of_the_mean_size": 6.4, "mean_absolute_difference_in_changes_between_members_as_percent_of_their_mean_size": 9.3}, "LDA against r²SCAN+rVV10": {"on_each_member's_sign": {"agree": 3, "disagree": 0}, "on_each_pair's_order": {"agree": 3, "disagree": 0}, "mean_difference": 0.133, "mean_absolute_difference_as_percent_of_the_mean_size": 5.3, "mean_absolute_difference_in_changes_between_members_as_percent_of_their_mean_size": 11.2}, "HSE06 against r²SCAN+rVV10": {"on_each_member's_sign": {"agree": 3, "disagree": 0}, "on_each_pair's_order": {"agree": 3, "disagree": 0}, "mean_difference": -0.533, "mean_absolute_difference_as_percent_of_the_mean_size": 8.8, "mean_absolute_difference_in_changes_between_members_as_percent_of_their_mean_size": 16.8}}}, {"quantity": "the wurtzite phase's C33, in GPa", "methods_and_checks": [{"for": ["ZnO"], "about": "DFT, for one domain at 0 K, from structures that the learned potential PET-MAD proposed. Each functional has its own relaxations. Against measurements, the stiffness of stress-free cells in r²SCAN+rVV10 had errors of −19 to +14% (5 values) in ZnO and its alloys."}, {"for": ["BeO", "ZnS"], "about": "DFT, for one domain at 0 K, from structures that the learned potential PET-MAD proposed. Each functional has its own relaxations. This quantity wasn't checked against measurements in BeO or ZnS."}], "members": [{"member": "ZnO", "r²SCAN+rVV10": 189.0, "r²SCAN": 190.0, "PBEsol": 182.0, "LDA": 197.0, "HSE06": 191.0}, {"member": "BeO", "r²SCAN+rVV10": 220.0, "r²SCAN": 217.0, "PBEsol": 211.0, "LDA": 222.0, "HSE06": 213.0}, {"member": "ZnS", "r²SCAN+rVV10": 122.0, "r²SCAN": 121.0, "PBEsol": 115.0, "LDA": 124.0, "HSE06": 116.0}], "agreement": {"margin": 1.5, "all methods": {"on_each_member's_sign": {"agree": 3, "disagree": 0}, "on_each_pair's_order": {"agree": 3, "disagree": 0}}, "r²SCAN against r²SCAN+rVV10": {"on_each_member's_sign": {"agree": 3, "disagree": 0}, "on_each_pair's_order": {"agree": 3, "disagree": 0}, "mean_difference": -1.0, "mean_absolute_difference_as_percent_of_the_mean_size": 0.9, "mean_absolute_difference_in_changes_between_members_as_percent_of_their_mean_size": 4.1}, "PBEsol against r²SCAN+rVV10": {"on_each_member's_sign": {"agree": 3, "disagree": 0}, "on_each_pair's_order": {"agree": 3, "disagree": 0}, "mean_difference": -7.67, "mean_absolute_difference_as_percent_of_the_mean_size": 4.3, "mean_absolute_difference_in_changes_between_members_as_percent_of_their_mean_size": 2.0}, "LDA against r²SCAN+rVV10": {"on_each_member's_sign": {"agree": 3, "disagree": 0}, "on_each_pair's_order": {"agree": 3, "disagree": 0}, "mean_difference": 4.0, "mean_absolute_difference_as_percent_of_the_mean_size": 2.3, "mean_absolute_difference_in_changes_between_members_as_percent_of_their_mean_size": 6.1}, "HSE06 against r²SCAN+rVV10": {"on_each_member's_sign": {"agree": 3, "disagree": 0}, "on_each_pair's_order": {"agree": 3, "disagree": 0}, "mean_difference": -3.67, "mean_absolute_difference_as_percent_of_the_mean_size": 2.8, "mean_absolute_difference_in_changes_between_members_as_percent_of_their_mean_size": 9.2}}}]}